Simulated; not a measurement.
{"material": "Im-3m W(110) on I4/mcm CuAl₂(110)", "family": "joints between two conductors", "design": {"substrate": "CuAl2", "film": "W", "fit": 1}, "method": "One abrupt interface between two stoichiometric slabs in vacuum, at 0 K, with the film strained to the substrate. Indices are on the axes of each space group's standard setting. Each crystal was relaxed beforehand in r²SCAN+rVV10 in VASP. The learned potential PET-MAD ranked its faces and endings, and with D3 chose the arrangement, and but for magnetic metals and some other magnets set the film's thinning and inner displacements and each slab's far face, which DFT holds as they are. r²SCAN+rVV10 in our DFT code (PAW, 480 eV, dipole correction) relaxed up to 6 Å on each side of the interface, and the same atoms of each slab alone, for up to three pairs of endings. The values are those of the pair with the highest work of separation less the cost of its two cuts, which is the potential's less what the bare slabs gain in DFT.", "check_against_measurements": {"summary": "The works were compared with published values for 30 pairs. The 6 pairs of solid elements, whose values rest on estimated surface energies, were 0.27 J/m² off (root mean square), but the 24 of a metal on a carbide, nitride or boride, mostly measured as liquid drops and then raised by 28% (the median by which the solid metals' calculated surface energies exceed their liquids' measured surface tensions), were 1.3 J/m² too high on average, and their differences hardly beat predicting none (1.15 against 1.26 J/m²). The work functions of 41 faces, nearly all of elements, were 0.31 eV off, and 0.11 eV too low on average. Works between other compounds, and the distance, are unchecked. About a fifth of the library was added after this comparison: most of its magnets, ordered alloys and semimetals, every crystal of over 24 atoms, and those with Pr, Nd or a noble gas.", "properties": {"work of separation": {"bar": "missed, with an error in a change of 1.18 J/m², against a bar of 0.45 and 1.44 for predicting no change", "least_change_taken_as_resolved": "1.45 J/m²"}, "contact potential": {"bar": "missed, with an error in a change of 0.41 eV, against a bar of 0.30 and 0.82 for predicting no change", "least_change_taken_as_resolved": "0.45 eV"}}}, "warnings": ["Nothing tests whether the two crystals would react, or whether this interface could be grown. Other faces, endings or oxygen contents can give very different values."], "caution": "Some of these results are doubtful; see the notes after them.", "substrate": {"formula": "CuAl2", "space_group": "I4/mcm", "lattice_lengths_A": [5.99, 5.99, 4.791], "face": "(110)", "cells_in_the_ending": 1, "outer_planes_before_relaxing": "Al₂, Al at 1.3 Å, Cu₂ at 2.1 Å, Al at 2.9 Å", "bare_work_function_eV": 4.52}, "film": {"formula": "W", "space_group": "Im-3m", "lattice_lengths_A": [3.159, 3.159, 3.159], "face": "(110)", "cells_in_the_ending": 1, "outer_planes_before_relaxing": "W, W at 2.2 Å", "note": "The lattice lengths are the unstrained crystal's, and the bare levels the strained film's.", "bare_work_function_eV": 4.84}, "fit": "11 cells of W(110) on 4 of CuAl₂(110), with [1-15] along [1-13], in 81.2 Å² and 138 atoms; the film is strained by +4.7% and −0.1% in the plane and −1.6% along its normal", "values": {"work_of_separation_J_per_m2": 4.31, "shortest_distance_across_A": 2.61, "contact_potential_eV": 0.32}, "standard_errors": {}, "definitions": {"work_of_separation_J_per_m2": "The energy to part the interface into two relaxed slabs, with the film still strained.", "shortest_distance_across_A": "The shortest distance between an atom of the substrate and one of the film.", "contact_potential_eV": "The film's work function less the substrate's, on the bare faces that join."}, "search": ["the learned potential PET-MAD, with D3's dispersion, relaxed 32 placings of 2 pairs of endings, and has a work of separation of 4.42 J/m² for this one", "CuAl₂ ends, before relaxing and in one cell of its face, in Al₂, Al at 1.3 Å, Cu₂ at 2.1 Å, Al at 2.9 Å"], "other_endings": ["in the same DFT with CuAl₂ ending in Al, Cu₂ at 0.8 Å, Al at 1.5 Å, Al₂ at 2.9 Å, which ranks 0.70 J/m² behind: contact potential +0.37 eV and work of separation 3.61 J/m² (its joined cell's furthest atom, of Al, moved 0.51 Å)"], "bonding": "shortest distance across 2.61 Å (W–Al, the film's atom first); contacts within 1.17 times their covalent radii and 0.7 Å of both atoms' shortest: W–Al 40.7 per nm² at 2.61–2.95 Å", "structure": {"cell_A": [[7.187, 4.236, 0.0], [-4.791, 8.471, 0.0], [0.0, 0.0, 38.4]], "symbols": "Al Cu Cu Al Al Al Al Cu Cu Al Al Al Al Cu Cu Al Al Al Al Cu Cu Al Al Al Al Cu Cu Al Al Al Al Cu Cu Al Al Al Al Cu Cu Al Al Al Al Cu Cu Al Al Al Al Cu Cu Al Al Al Al Cu Cu Al Al Al Al Cu Cu Al Al Al Al Cu Cu Al Al Al W W W W W W W W W W W W W W W W W W W W W W W W W W W W W W W W W W W W W W W W W W W W W W W W W W W W W W W W W W W W W W W W W W", "substrate_atoms": 72, "positions_from_the_learned_potential_A": [[2.39, 6.36, 7.27], [1.2, 8.47, 7.71], [3.59, 8.47, 7.7], [-0.0, 6.35, 8.42], [2.39, 7.72, 9.81], [2.39, 4.99, 9.81], [0.0, 6.35, 11.14], [3.59, 8.47, 11.9], [1.2, 8.47, 11.9], [2.4, 6.35, 12.67], [-0.02, 7.7, 13.89], [-0.03, 4.88, 13.97], [2.56, 6.17, 15.45], [1.14, 8.41, 15.99], [3.46, 8.39, 16.11], [-0.1, 6.35, 16.14], [1.83, 7.35, 18.11], [2.32, 4.62, 18.18], [-2.4, 6.36, 7.27], [-3.59, 8.47, 7.71], [-1.2, 8.47, 7.7], [2.4, 10.59, 8.42], [-2.4, 7.72, 9.81], [-2.4, 4.99, 9.81], [2.4, 10.59, 11.14], [-1.2, 8.47, 11.9], [-3.59, 8.47, 11.9], [-2.4, 6.35, 12.67], [2.45, 12.02, 13.98], [2.39, 9.28, 14.0], [-2.92, 6.58, 15.68], [-3.52, 9.13, 16.13], [-1.26, 8.49, 15.96], [3.96, 9.59, 18.18], [-1.2, 7.65, 18.22], [-0.44, 4.9, 18.27], [-0.0, 10.59, 7.27], [3.59, 4.24, 7.71], [5.99, 4.24, 7.7], [2.4, 2.12, 8.42], [4.79, 3.49, 9.81], [-0.0, 9.23, 9.81], [2.4, 2.12, 11.14], [5.99, 4.24, 11.9], [3.59, 4.24, 11.9], [0.0, 10.59, 12.67], [2.38, 3.48, 14.03], [-2.35, 9.31, 13.92], [0.08, 10.53, 15.35], [3.62, 4.02, 16.16], [6.15, 4.1, 16.07], [3.05, 1.86, 17.9], [5.06, 4.24, 18.21], [1.11, 9.98, 18.04], [-0.0, 2.12, 7.27], [-1.2, 4.24, 7.71], [1.2, 4.24, 7.7], [4.79, 6.35, 8.42], [-0.0, 3.49, 9.81], [-0.0, 0.75, 9.81], [4.79, 6.35, 11.14], [1.2, 4.24, 11.9], [-1.2, 4.24, 11.9], [0.0, 2.12, 12.67], [4.69, 7.66, 13.99], [4.77, 4.9, 14.07], [-0.4, 2.2, 15.27], [-1.4, 4.29, 16.11], [1.08, 4.09, 16.13], [4.64, 6.96, 17.99], [0.25, 2.22, 18.01], [-4.1, 7.94, 18.13], [-1.52, 8.04, 31.13], [-0.43, 9.19, 29.03], [-1.52, 8.04, 26.82], [-0.43, 9.19, 24.63], [-1.52, 8.04, 22.43], [-0.44, 9.19, 20.23], [-4.35, 8.42, 31.13], [1.53, 1.11, 29.03], [-4.35, 8.42, 26.82], [1.53, 1.1, 24.62], [-4.36, 8.42, 22.42], [1.53, 1.08, 20.21], [-0.87, 5.34, 31.13], [0.22, 6.5, 29.03], [-0.87, 5.34, 26.82], [0.22, 6.5, 24.63], [-0.85, 5.35, 22.44], [0.26, 6.5, 20.26], [3.49, 9.96, 31.13], [-2.61, 6.88, 29.03], [3.49, 9.96, 26.82], [-2.61, 6.88, 24.63], [3.48, 9.97, 22.45], [-2.62, 6.87, 20.29], [0.66, 10.35, 31.13], [1.75, 11.5, 29.03], [0.65, 10.35, 26.82], [1.74, 11.5, 24.62], [0.65, 10.35, 22.44], [1.7, 11.48, 20.27], [-0.21, 2.65, 31.13], [0.87, 3.8, 29.03], [-0.22, 2.65, 26.82], [0.88, 3.8, 24.63], [-0.21, 2.64, 22.44], [0.9, 3.77, 20.29], [4.14, 7.27, 31.13], [-1.96, 4.19, 29.03], [4.14, 7.27, 26.82], [-1.96, 4.19, 24.63], [4.15, 7.26, 22.44], [-1.96, 4.19, 20.31], [1.31, 7.65, 31.13], [2.4, 8.81, 29.03], [1.31, 7.65, 26.82], [2.4, 8.81, 24.63], [1.32, 7.65, 22.43], [2.4, 8.82, 20.28], [4.8, 4.57, 31.13], [5.88, 5.73, 29.03], [4.79, 4.57, 26.82], [5.88, 5.73, 24.63], [4.79, 4.57, 22.42], [5.9, 5.75, 20.22], [1.96, 4.96, 31.13], [3.05, 6.11, 29.03], [1.96, 4.96, 26.82], [3.05, 6.11, 24.63], [1.98, 4.96, 22.43], [3.1, 6.12, 20.21], [2.62, 2.26, 31.13], [3.71, 3.42, 29.03], [2.61, 2.26, 26.82], [3.7, 3.42, 24.62], [2.62, 2.25, 22.43], [3.68, 3.38, 20.27]], "relaxed_positions_A": [[2.39, 6.36, 7.27], [1.2, 8.47, 7.71], [3.59, 8.47, 7.7], [-0.0, 6.35, 8.42], [2.39, 7.72, 9.81], [2.39, 4.99, 9.81], [0.0, 6.35, 11.14], [3.59, 8.47, 11.9], [1.2, 8.47, 11.9], [2.4, 6.35, 12.67], [-0.01, 7.74, 13.93], [-0.0, 4.88, 13.99], [2.56, 6.21, 15.52], [1.17, 8.45, 16.04], [3.5, 8.4, 16.13], [-0.1, 6.37, 16.2], [1.75, 7.36, 18.18], [2.32, 4.65, 18.22], [-2.4, 6.36, 7.27], [-3.59, 8.47, 7.71], [-1.2, 8.47, 7.7], [2.4, 10.59, 8.42], [-2.4, 7.72, 9.81], [-2.4, 4.99, 9.81], [2.4, 10.59, 11.14], [-1.2, 8.47, 11.9], [-3.59, 8.47, 11.9], [-2.4, 6.35, 12.67], [2.41, 12.02, 14.0], [2.42, 9.27, 14.03], [-2.92, 6.59, 15.75], [-3.5, 9.12, 16.2], [-1.24, 8.54, 16.01], [3.91, 9.59, 18.23], [-1.25, 7.67, 18.26], [-0.48, 4.9, 18.31], [-0.0, 10.59, 7.27], [3.59, 4.24, 7.71], [5.99, 4.24, 7.7], [2.4, 2.12, 8.42], [4.79, 3.49, 9.81], [-0.0, 9.23, 9.81], [2.4, 2.12, 11.14], [5.99, 4.24, 11.9], [3.59, 4.24, 11.9], [0.0, 10.59, 12.67], [2.38, 3.48, 14.06], [-2.38, 9.28, 13.95], [0.1, 10.58, 15.39], [3.62, 4.05, 16.2], [6.15, 4.17, 16.11], [3.0, 1.9, 17.95], [5.06, 4.24, 18.23], [1.04, 9.97, 18.11], [-0.0, 2.12, 7.27], [-1.2, 4.24, 7.71], [1.2, 4.24, 7.7], [4.79, 6.35, 8.42], [-0.0, 3.49, 9.81], [-0.0, 0.75, 9.81], [4.79, 6.35, 11.14], [1.2, 4.24, 11.9], [-1.2, 4.24, 11.9], [0.0, 2.12, 12.67], [4.72, 7.67, 14.01], [4.78, 4.93, 14.08], [-0.32, 2.2, 15.26], [-1.36, 4.27, 16.14], [1.1, 4.09, 16.2], [4.55, 6.96, 18.06], [0.18, 2.22, 18.04], [-4.13, 7.93, 18.17], [-1.52, 8.01, 31.17], [-0.43, 9.17, 29.07], [-1.52, 8.01, 26.87], [-0.43, 9.17, 24.67], [-1.53, 8.02, 22.48], [-0.43, 9.16, 20.28], [-4.35, 8.4, 31.17], [1.53, 1.08, 29.07], [-4.35, 8.4, 26.87], [1.53, 1.08, 24.67], [-4.36, 8.4, 22.46], [1.53, 1.06, 20.24], [-0.87, 5.32, 31.17], [0.22, 6.47, 29.07], [-0.87, 5.32, 26.87], [0.22, 6.47, 24.67], [-0.86, 5.32, 22.49], [0.25, 6.47, 20.31], [3.49, 9.94, 31.17], [-2.61, 6.86, 29.07], [3.49, 9.94, 26.87], [-2.61, 6.86, 24.67], [3.48, 9.94, 22.5], [-2.62, 6.85, 20.33], [0.66, 10.32, 31.17], [1.75, 11.48, 29.07], [0.65, 10.32, 26.87], [1.74, 11.48, 24.67], [0.65, 10.32, 22.48], [1.71, 11.46, 20.3], [-0.21, 2.62, 31.17], [0.88, 3.78, 29.07], [-0.22, 2.62, 26.87], [0.88, 3.77, 24.67], [-0.21, 2.62, 22.47], [0.89, 3.75, 20.31], [4.14, 7.24, 31.17], [-1.96, 4.16, 29.07], [4.14, 7.24, 26.87], [-1.96, 4.16, 24.67], [4.14, 7.24, 22.49], [-1.96, 4.16, 20.35], [1.31, 7.63, 31.17], [2.4, 8.78, 29.07], [1.31, 7.63, 26.87], [2.4, 8.78, 24.67], [1.31, 7.63, 22.48], [2.41, 8.79, 20.33], [4.8, 4.55, 31.17], [5.88, 5.7, 29.07], [4.79, 4.55, 26.87], [5.88, 5.7, 24.67], [4.79, 4.55, 22.47], [5.9, 5.72, 20.27], [1.96, 4.93, 31.17], [3.05, 6.09, 29.07], [1.96, 4.93, 26.87], [3.05, 6.08, 24.67], [1.97, 4.93, 22.47], [3.08, 6.1, 20.28], [2.62, 2.24, 31.17], [3.71, 3.39, 29.07], [2.61, 2.24, 26.87], [3.7, 3.39, 24.67], [2.61, 2.23, 22.47], [3.68, 3.35, 20.29]], "largest_force_eV_per_A": 0.038}, "notes_on_the_results": {"warnings": ["The joined cell has rearranged, moving an atom of Al in CuAl₂ by 2.2 Å, and another search could end elsewhere."]}, "run_times": ["structure search with the learned potential PET-MAD and D3 (138 atoms): 244 s on 16 vCPUs (AMD EPYC).", "r²SCAN+rVV10 relaxation of a slab in our DFT code, 5 runs (66 to 138 atoms): 36 to 252 s each on 16 vCPUs (AMD EPYC, Intel Xeon).", "r²SCAN+rVV10 single point of a slab in our DFT code, 5 runs (66 to 138 atoms): 30 to 417 s each on 16 vCPUs (AMD EPYC, Intel Xeon)."]}